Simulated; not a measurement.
{"formula": "Ir2NiGa", "space_group": "P4/mmm", "property": "electric field gradients and quadrupole couplings", "method": {"name": "r²SCAN", "program": "our DFT code", "known_error": "These runs use our DFT code's usual PAW data, as the ground state did."}, "notes": ["The gradients are for atoms at rest. Vzz is the tensor's principal value of largest size. A coupling is the size of eQVzz/h, for the isotope's tabulated quadrupole moment Q (Stone, IAEA, INDC(NDS)-0833, 2021).", "Spin–orbit coupling is left out, which can move the gradients at and beside Ir. In our tests it moved some heavy elements' by next to nothing, and Bi's in Bi₂Se₃ by over half.", "The gradients are those of the magnetic state, whose order, uneven filling of the orbitals or slight distortion can give a site a gradient or an asymmetry that the structure's symmetry forbids. Where it makes a site's atoms differ, the largest is given. An NQR line leaves out the hyperfine field of that order, which would split it."], "caution": "Some of these results are doubtful; see the notes after them.", "structure": {"cell": {"a": 4.2, "c": 2.974}, "sites": [["Ir", "2e", 0, 0.5, 0.5], ["Ni", "1a", 0, 0, 0], ["Ga", "1c", 0.5, 0.5, 0]], "relaxed_in": "r²SCAN", "starting_structure": "a calculated one from the Alexandria database"}, "values": {"sites": {"Ir": {"Vzz_1e21_V_per_m2": -2.33, "asymmetry": 0.24, "Vzz_axis": "at right angles to c", "isotope": "191Ir", "quadrupole_coupling_size_MHz": 45.9, "highest_NQR_line_MHz": 23.2}, "Ni": {"Vzz_1e21_V_per_m2": 1.66, "asymmetry": 0.0, "isotope": "61Ni", "quadrupole_coupling_size_MHz": 6.51, "highest_NQR_line_MHz": 3.25}, "Ga": {"Vzz_1e21_V_per_m2": 1.78, "asymmetry": 0.0, "isotope": "69Ga", "quadrupole_coupling_size_MHz": 7.34, "highest_NQR_line_MHz": 3.67}}}, "ground_state": {"method": "r²SCAN", "program": "our DFT code", "energy_above_hull_meV_per_atom": 18, "magnetic_order": "antiferromagnetic"}, "notes_on_the_results": {"notes": ["At Ir, a coarser mesh of k-points changes the gradient by 5%.", "By Löwdin's projections in our DFT code, Ir's d orbitals hold 8.10 electrons, and dxy + dx²−y² − (dxz + dyz)/2 − dz² is +0.05, with z along the axis of Vzz. These counts move charge from anions to cations, so they compare only between sites with like neighbours, and to about 0.03 electron. A positive imbalance makes Vzz more positive, but uneven p orbitals, which aren't counted, often outweigh it.", "The gradient at Ir is less sure than the known error says.", "The gradient at Ni is less sure than the known error says. In our repeats of gradients over 0.3 × 10²¹ V/m² that passed our other checks, our DFT code's and VASP's sizes differed by over a quarter at 17 of 48 sites of Ni, against 4% of the sites of most other elements.", "At Ni and Ga, a coarser mesh of k-points may change the gradient by up to a quarter, or by 0.04 × 10²¹ V/m² where it is small.", "The remaining notes are on the crystal's structure and ground state.", "Only some starts reach its moments, and DFT often gives such a metal moments that the real one lacks, so this one's may not be real."]}, "run_times": {"this_property": ["Our DFT code, r²SCAN single point with electric field gradients (8 atoms, 3,872 k-points, spin-polarised): 98 s on 16 vCPUs (Intel Xeon).", "Our DFT code, r²SCAN single point with electric field gradients on a coarser k-mesh as a check (8 atoms, 1,782 k-points, spin-polarised): 70 s on 4 vCPUs (Intel Xeon).", "Our DFT code, r²SCAN single point (8 atoms, 792 k-points, spin-polarised): 90 s on 4 vCPUs (AMD EPYC).", "Together these used 37 vCPU-minutes."]}}